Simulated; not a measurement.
{"material": "amorphous Sb₄₀Se₆₀", "family": "infrared chalcogenide glasses", "design": {"base": "Se", "second": "Sb", "second_percent": 40, "third": null, "third_percent": 0, "fourth": null, "fourth_percent": 0}, "nominal_atomic_percent": {"Sb": 40.0, "Se": 60.0}, "method": "A learned potential (a NEP) cooled 6 melts of about 100 atoms (starting temperature 1200 K) at 0.7 to 2.1 K/ps, under 0.3 GPa, and another, PET-MAD, annealed them. r²SCAN+rVV10 then relaxed each glass's atoms and volume at 0 K. The melts were cooled under a load, which was chosen to bring six trial glasses near their measured densities. So fast a quench leaves more disorder than a real glass has, and the composition may really crystallise or unmix. The cells were relaxed in r²SCAN+rVV10 at one k-point, without spin, first by VASP and then more tightly by our DFT code, which moved a cell's atoms by up to 0.87 Å. The density, the neighbours, the spectrum and HSE06's levels are our DFT code's, of the cells as it left them. The moduli, the formation energy and any dielectric constant are VASP's, of the cells as VASP had left them. A cell counts as relaxed if no force is over 0.15 eV/Å. A learned potential proposes how the ions follow a strain or a field, and directions in which it slides are pinned. That can leave one cell's modulus a fifth too high. The moduli are Voigt's averages, an upper bound. Neighbours are counted within 0.4 Å of the sum of their covalent radii but not across four-membered rings, and their means are over the atoms. The mean bond length averages each kind of bond's median. The formation energy is from the elements' crystals and molecules, whose runs had their own cutoff and k-meshes, with no correction. The electrons' responses are plain r²SCAN's. The spectrum is our DFT code's, of independent electrons on a 2×2×2 mesh, with the empty bands raised by HSE06's shift. Tauc's line is fitted where α is 100,000 to 400,000 per cm. The index is at 1550 nm, from that spectrum alone. The index leaves out the defects' absorption, below the Tauc gap or under 0.25 eV in r²SCAN. From that cut up to the foot of the range of Tauc's fit, or to 0.2 eV above the cut if that is higher, ε₂ is capped by a curve of Tauc's form, (1 − cut/E)², which is scaled to meet the spectrum there, so that ε₂ falls to zero with no step. That shape is a choice. The index's standard error holds the cut and the cap still. A nearly gapless cell's index can be a fifth from the others'. In plain r²SCAN the mean gap of the cells is 1.03 eV at Γ, but 0.91 eV on the spectrum's mesh, so a gap at Γ can overstate a cell's band gap.", "check_against_measurements": {"summary": "Against measurements on chalcogenide films and glasses, this method's mean error, and its root-mean-square error in a change, were: density 3% low and 4% (32 cases, and 1 with no value); Young's modulus 14% low and 20% (32 cases); index 7% high and 11% (18 cases); dielectric constant κ 4% high and 24% (8 cases, and 2 with no value); Tauc gap 22% low and 29% (27 cases). Over amorphous materials of all sorts, they were 1% high and 2% for 50 bond lengths, and 1% high and 13% for 53 coordination numbers. Between like materials the Tauc gap did no better than predicting no change. There were too few cases to judge dielectric constant κ. No formation energy or thermal conductivity was compared. The check didn't have the cap on the spectrum, or our DFT code's relaxation, spectra and levels, so the errors with those are untested.", "properties": {"density": {"bar": "met", "least_change_taken_as_resolved": "10%"}, "Young's modulus": {"bar": "missed, with an error in a change of 20%, against a bar of 13% and 44% for predicting no change", "least_change_taken_as_resolved": "22%"}, "refractive index": {"bar": "missed, with an error in a change of 11%, against a bar of 3.5% and 22% for predicting no change", "least_change_taken_as_resolved": "13%"}, "mean bond length": {"bar": "missed, with an error in a change of 2.7% among films, against a bar of 2% and 22% for predicting no change", "least_change_taken_as_resolved": "4%"}, "mean coordination number": {"bar": "missed, with an error in a change of 13% (15% among films), against a bar of 10% and 69% for predicting no change", "least_change_taken_as_resolved": "17%"}}, "failed": {"Tauc gap, between like materials": "an error in a change of 29%, against a bar of 9% and 24% for predicting no change"}}, "density_g_per_cm3": {"mean": 5.191, "standard_error": 0.011, "cells": 6}, "youngs_modulus_gpa": null, "refractive_index": {"mean": 3.224, "standard_error": 0.016, "cells": 6}, "static_dielectric_constant": {"mean": 26.593, "standard_error": 1.498, "cells": 2}, "tauc_gap_ev": {"mean": 1.465, "standard_error": 0.023, "cells": 6}, "mean_coordination": {"mean": 2.53, "standard_error": 0.018, "cells": 6}, "mean_bond_length_angstrom": {"mean": 2.634, "standard_error": 0.002, "cells": 6}, "formation_energy_ev_per_atom": {"mean": -0.195, "standard_error": 0.004, "cells": 6}, "reuss_lower_bound_on_youngs_modulus_gpa": null, "neighbours": {"Sb": {"Se": {"number": 3.15, "median_distance_angstrom": 2.634}}, "Se": {"Sb": {"number": 2.1, "median_distance_angstrom": 2.634}}}, "spectrum": {"note": "Near and below the gap it includes the defect states that so fast a quench leaves. There one cell's transition can dominate, and so coarse a mesh can exaggerate it. Points that those lowest transitions dominate are left out.", "photon_energy_ev": [1.0, 1.5, 2.0, 2.5, 3.0, 3.5, 4.0, 4.5], "epsilon_2": [0.367, 0.461, 3.726, 9.303, 13.293, 14.402, 13.747, 12.287]}, "each_cells_hse06_gap_between_levels_at_gamma_ev": [1.466, 1.3, 1.588, 0.56, 1.67, 1.501], "hse06_shift_of_the_spectrum_ev": 0.361, "each_cells_refractive_index": [3.269, 3.172, 3.263, 3.235, 3.201, 3.204], "notes_on_the_results": {"why_null": "Values of youngs_modulus_gpa and reuss_lower_bound_on_youngs_modulus_gpa that aren't known to be sound are left out.", "remarks": ["1 of the 6 melts showed Bragg peaks at first, and ended amorphous only when cooled again, faster.", "Cell 3 gave no response to a field. As VASP had left it, its electrons didn't converge along every axis, and its response is left out.", "Cell 4 gave no response to a field. As VASP had left it, its gap in r²SCAN is under 0.25 eV, which is too narrow for a finite field.", "HSE06's highest filled and lowest empty levels at Γ may be a defect's.", "HSE06's shift is how much further apart it puts the six levels on each side of the gap, on average, than r²SCAN does.", "Tauc's line is fitted to the cells' mean r²SCAN spectrum of independent electrons, raised by HSE06's shift, where α is 100,000 to 400,000 cm⁻¹.", "The cells that have a spectrum have a mean density of 5.191 g/cm³.", "The index depends on the place and the shape of its cut. With a linear ramp from 0.2 eV below the cut to 0.2 eV above it, in place of the cap, it would be 3.232."]}, "run_times": ["melt and quench on a learned NEP in LAMMPS, and an anneal on PET-MAD-S 1.6, 6 runs (100 atoms): 774 to 1,370 s each on 4 vCPUs (AMD EPYC, Intel Xeon).", "r²SCAN+rVV10 relaxation in our DFT code, 6 runs (100 atoms): 81 to 193 s each on 8 vCPUs (AMD EPYC, Intel Xeon).", "r²SCAN optical spectrum and HSE06 levels in our DFT code, 6 runs (100 atoms): 139 to 223 s each on 16 vCPUs (AMD EPYC, Intel Xeon)."]}